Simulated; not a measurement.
{"formula": "CsLiSO4", "space_group": "Pnma", "property": "large polarons", "method": {"name": "r²SCAN, by Fröhlich's model and Feynman's solution of it, from the band masses, the Born charges and the vibrations at Γ", "program": "dft", "known_error": "In our tests on six simple semiconductors and halides, the electrons' coupling lay within 20% of the value that follows from measurements in five (listed by Devreese, arXiv:cond-mat/0004497) and was half of it in CuCl (whose measured phonon we took from memory), and holes, edges of d or f bands and compounds of Pb, Bi or Po weren't tested."}, "notes": ["Masses are in electron masses, at the polar phonons' energy from each band edge, and α is the Fröhlich coupling. The model leaves out short-range forces, which can trap a carrier whatever its α.", "Here k is in the reciprocal vectors of the cell that is given.", "The remaining notes are on the crystal's structure and ground state.", "The gap in r²SCAN is typically 20 to 30% too narrow, by our tests."], "caution": "Some of these results are doubtful; see the notes after them.", "values": {"electron_frohlich_coupling": null, "electron_polaron_binding_meV": null, "electron_polaron_mass_m_e": null, "hole_frohlich_coupling": null, "hole_polaron_binding_meV": null, "hole_polaron_mass_m_e": null, "mean_longitudinal_polar_phonon_meV": null}, "structure": {"cell": {"a": 8.659, "b": 5.456, "c": 9.567}, "sites": [["Cs", "4c", 0.0034, 0.25, 0.2184], ["Li", "4c", 0.3204, 0.25, 0.9171], ["S", "4c", 0.2091, 0.25, 0.5798], ["O", "4c", 0.0391, 0.25, 0.5783], ["O", "4c", 0.2653, 0.25, 0.7255], ["O", "8d", 0.2316, 0.5291, 0.0071]], "relaxed_in": "r²SCAN", "starting_structure": "a measured one from the Crystallography Open Database"}, "ground_state": {"method": "r²SCAN", "program": "dft", "energy_above_hull_meV_per_atom": 0, "magnetic_order": "none"}, "notes_on_the_results": {"notes": ["A vibration at Γ is imaginary, at 40i cm⁻¹, so the crystal would distort. That vibration's kinetic energy is 96% O.", "ε∞ is 2.34. What follows is for the undistorted crystal, and leaves out any vibration that stays imaginary with the long wave's own field. By the others, 1/ε∞ − 1/ε₀, as a mean over directions, is 0.274. The longitudinal polar modes that screen most lie between 12 and 147 meV. One mean stands for them only roughly. Of all this, only ε∞ counts as a value.", "Electrons, at Γ: the conductivity mass is 0.51, and α uses ⟨√m⟩² = 0.52. Summed over the polar modes, α is 4.52, and with a mean phonon of 33 meV the length √(ħ/2mω) is 15.0 Å. The polaron is bound by 159 meV, and its mass is 1.6. None of these numbers for the electrons counts as a value, since the crystal would distort.", "Holes, at Γ: the conductivity mass is 3.1, and α uses ⟨√m⟩² = 3.6, over 2 bands. Summed over the polar modes, α is 12.03, and with a mean phonon of 33 meV the length √(ħ/2mω) is 5.7 Å. The polaron is bound by 596 meV, and its mass is 3100. With the band's anisotropy, the coupling is taken to add to the polaron's mass as α = 15.83 would in a round band. The bands' mixing, which is left out, would make the polaron heavier. By direction and band, the masses run from about 1.8 to 17 or more, so one mass stands for them only roughly. The polaron's binding and mass are unsure, since so strongly coupled a carrier may well trap itself and hop, which a large polaron's model doesn't describe. Another valley at the zone-boundary point k = (0, 0.5, 0.5), 0.06 eV further from the gap, is left out. None of these numbers for the holes counts as a value, since the crystal would distort."]}, "run_times": {"this_property": ["r²SCAN DFPT Γ-point phonons, permittivity and Born charges with their ground state (28 atoms, 24 k-points, further k-points of its own for the field's response): 76 s on 16 vCPUs (AMD EPYC).", "r²SCAN single point with band energies (28 atoms, 24 k-points, bands at 56 k-points): 14 s on 16 vCPUs (Intel Xeon).", "r²SCAN single point with band energies, 3 runs (28 atoms, 24 k-points, bands at 4 k-points): 13 to 14 s each on 4 vCPUs (AMD EPYC), summing to 40 s.", "Together these used 27 vCPU-minutes."]}}